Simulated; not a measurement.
{"formula": "Rb2CrU3O12", "space_group": "R-3m", "property": "effective masses", "method": {"name": "r²SCAN+U without spin–orbit coupling or phonons, as the bare bands' conductivity masses, averaged over each edge's carriers at 300 K", "program": "The DFT code and BoltzTraP2 26.3.1", "known_error": "We have no test on magnets or on bands as narrow as its electrons', whose masses depend strongly on the functional and the U, and whose real carriers often hop as small polarons."}, "notes": ["A carrier's mass is the harmonic mean over directions.", "The distance to the next band is the least at one k-point, among the states within 0.1 eV of the edge.", "A density-of-states mass is that of one band with both spins which would hold as many carriers.", "The moments are held in their order, which a real crystal may have lost at 300 K. Another order, even of nearly the same energy, can halve or double a heavy mass.", "These masses can depend strongly on the U, and with the same U two codes differed by a quarter in one of our tests. Real carriers in such a crystal may hop as small polarons, which are left out.", "In reality an actinide's 5f bands are much changed by spin–orbit coupling and by correlation, which are left out, so the figures for any edge that is made of them are only a rough guide.", "Coordinates of k are in the reciprocal axes of the conventional cell.", "The remaining notes are on the crystal's structure and ground state.", "r²SCAN+U can choose the wrong magnetic order, or give one to a crystal that really has none."], "caution": "Some of these results are doubtful; see the notes after them.", "structure": {"cell": {"a": 7.835, "c": 17.542}, "sites": [["Rb", "6c", 0, 0, 0.3677], ["Cr", "3a", 0, 0, 0], ["U", "9d", 0.5, 0, 0.5], ["O", "18h", 0.116, 0.884, 0.9395], ["O", "18h", 0.1278, 0.8722, 0.1986]], "relaxed_in": "r²SCAN+U (U = 1 eV on Cr and 1 eV on uranium)", "starting_structure": "a calculated one from the Alexandria database"}, "values": {"electron_mass_mₑ": 7.0, "electron_masses_by_direction_mₑ": {"in the ab plane": 5.2, "along c": 22}, "electron_density_of_states_mass_mₑ": 9.2, "effective_density_of_conduction_states_at_300_K_per_cm3": 7e+20, "conduction_bottom_at": "near k = (0.29, 0.29, 0)", "distance_to_the_next_conduction_band_of_its_spin_eV": 1.33, "distance_to_the_conduction_bottom_of_the_other_spin_eV": 1.36, "hole_mass_mₑ": 2.8, "hole_masses_by_direction_mₑ": {"in the ab plane": 3.2, "along c": 2.3}, "hole_density_of_states_mass_mₑ": 3.0, "effective_density_of_valence_states_at_300_K_per_cm3": 1.3e+20, "valence_top_at": "Γ", "distance_to_the_next_valence_band_of_its_spin_eV": 0.0, "distance_to_the_valence_top_of_the_other_spin_eV": 0.25}, "ground_state": {"method": "r²SCAN+U", "program": "dft", "energy_above_hull_meV_per_atom": 91, "magnetic_order": "ferromagnetic"}, "notes_on_the_results": {"notes": ["Two bands of one spin meet at the valence top, to within 5 meV.", "HSE06 puts the valence top near k = (0.15, 0.15, 0), so the holes' masses may differ from these.", "The gap of these bands, 0.65 eV, is well under HSE06's, 2.08, but HSE06 can overstate the gaps of such compounds, so either may be the nearer.", "The remaining notes are on the crystal's structure and ground state.", "In our tests on oxides of tetravalent or pentavalent Cr, so narrow a gap in r²SCAN with a U was typically a quarter of HSE06's. So it may be several times too narrow, though the only one that we could set against measurement was too wide."]}, "run_times": {"this_property": ["r²SCAN+U single point with band energies, 5 runs (18 atoms, 196 k-points, spin-polarised): from 45 s (bands at 31 k-points) to 2.2 min (bands at 320 k-points) on 16 vCPUs (Intel Xeon), summing to 6.8 min.", "BoltzTraP2, band interpolation and Boltzmann transport (18 atoms, 8 bands, 124 irreducible k-points): 5 s on 4 vCPUs (AMD EPYC).", "Together these used 1.8 vCPU-hours."]}}